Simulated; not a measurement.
{"formula": "CeIrSi2", "space_group": "Cmcm", "property": "electric field gradients and quadrupole couplings", "method": {"name": "r²SCAN", "program": "dft", "known_error": "These runs use the DFT code's usual PAW data, as the ground state did."}, "notes": ["The gradients are for atoms at rest. Vzz is the tensor's principal value of largest size. A coupling is the size of eQVzz/h, for the isotope's tabulated quadrupole moment Q (Stone, IAEA, INDC(NDS)-0833, 2021). A site's number counts its element's sites in the structure's order.", "Spin–orbit coupling is left out, which can move the gradients at and beside Ce and Ir. In our tests it moved some heavy elements' by next to nothing, and Bi's in Bi₂Se₃ by over half.", "The gradients are those of the magnetic state, whose order, uneven filling of the orbitals or slight distortion can give a site a gradient or an asymmetry that the structure's symmetry forbids. Where it makes a site's atoms differ, the largest is given. An NQR line leaves out the hyperfine field of that order, which would split it.", "The remaining notes are on the crystal's structure and ground state.", "r²SCAN leaves the 4f electron of trivalent Ce at the Fermi level, which can make an insulator a metal. A partly filled 4f shell has several states in r²SCAN, and a calculation can end in one that is up to 0.1 eV per atom above the lowest.", "r²SCAN can give a metal moments that are too large, or that the real one lacks, and can choose the wrong order."], "caution": "Some of these results are doubtful; see the notes after them.", "values": {"sites": {"Ce": {"Vzz_1e21_V_per_m2": null}, "Ir": {"Vzz_1e21_V_per_m2": -3.8, "asymmetry": 0.85, "Vzz_axis": "along b (towards a neighbouring Si)", "isotope": "191Ir", "quadrupole_coupling_size_MHz": 74.9, "highest_NQR_line_MHz": 41.8}, "Si1": {"Vzz_1e21_V_per_m2": 3.26, "asymmetry": 0.59}, "Si2": {"Vzz_1e21_V_per_m2": -2.07, "asymmetry": 0.21}}}, "structure": {"cell": {"a": 4.221, "b": 16.814, "c": 4.188}, "sites": [["Ce", "4c", 0, 0.1068, 0.25], ["Ir", "4c", 0, 0.3222, 0.25], ["Si", "4c", 0, 0.4625, 0.25], ["Si", "4c", 0, 0.7503, 0.25]], "relaxed_in": "r²SCAN", "starting_structure": "a calculated one from the Materials Project"}, "ground_state": {"method": "r²SCAN", "program": "dft", "energy_above_hull_meV_per_atom": 8, "magnetic_order": "antiferromagnetic"}, "notes_on_the_results": {"notes": ["In 10²¹ V/m², Vzz comes out as +3.61 (asymmetry 0.89) at Ce. That isn't given as a value, since the f shell may be partly filled, and this calculation can't be relied on for which of its orbitals are filled.", "By Löwdin's projections in the DFT code, Ir's d orbitals hold 8.09 electrons, and dxy + dx²−y² − (dxz + dyz)/2 − dz² is −0.04, with z along the axis of Vzz. These counts move charge from anions to cations, so they compare only between sites with like neighbours, and to about 0.03 electron. A positive imbalance makes Vzz more positive, but uneven p orbitals, which aren't counted, often outweigh it.", "The gradient at Ir is less sure than the known error says.", "At Si1 and Si2, a coarser mesh of k-points may change the gradient by up to a quarter, or by 0.04 × 10²¹ V/m² where it is small.", "Where the asymmetry is near 1, Vzz's sign and axis say little.", "The remaining notes are on the crystal's structure and ground state.", "A further run with spin–orbit coupling ended with markedly other moments than the ground state's, which may or may not be the coupling's doing."]}, "run_times": {"this_property": ["r²SCAN single point with electric field gradients (8 atoms, 2,700 k-points, spin-polarised): 96 s on 16 vCPUs (Intel Xeon).", "r²SCAN single point with electric field gradients on a coarser k-mesh as a check (8 atoms, 1,200 k-points, spin-polarised): 4.4 min on 4 vCPUs (Intel Xeon).", "r²SCAN single point (8 atoms, 576 k-points, spin-polarised): 1.8 min on 16 vCPUs (AMD EPYC).", "Together these used 72 vCPU-minutes."]}}